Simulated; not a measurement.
{"formula": "MgPdAgZn", "space_group": "F-43m", "property": "Bader charges", "method": {"name": "r²SCAN, with Bader's analysis of the density", "program": "our DFT code", "known_error": "In our tests on over 100 crystals, our DFT code's and VASP's mean charges of an element differed by 0.01 e in the median, and by about 0.3 e at most, in perchlorates, where our DFT code's match a calculation with all the electrons."}, "notes": ["A Bader charge is not an oxidation state: in a salt it's usually smaller, and in an alloy it also counts how the atoms share the space.", "Our own script averages the atoms' charges, and gives any maximum of the density on a bond between two like atoms of a non-metal or metalloid to those atoms.", "Electrons between the atoms, as in an electride, count as an atom's unless the density has a maximum there."], "values": {"mean_charges_e": {"Mg": 1.6, "Pd": -1.12, "Ag": -0.68, "Zn": 0.2}, "mean_basin_volumes_Å3": {"Mg": 5.5, "Pd": 22.3, "Ag": 20.6, "Zn": 13.8}}, "structure": {"cell": {"a": 6.291}, "sites": [["Mg", "4a", 0, 0, 0], ["Pd", "4c", 0.25, 0.25, 0.25], ["Ag", "4d", 0.75, 0.75, 0.75], ["Zn", "4b", 0.5, 0.5, 0.5]], "relaxed_in": "r²SCAN", "starting_structure": "a calculated one from the Open Quantum Materials Database"}, "ground_state": {"method": "r²SCAN", "program": "our DFT code", "energy_above_hull_meV_per_atom": 32, "magnetic_order": "none"}, "run_times": {"this_property": ["Our DFT code, r²SCAN single point with Bader charges (4 atoms, 15×15×15 k-mesh): 14 s on 4 vCPUs (AMD EPYC)."]}}